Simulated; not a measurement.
{"property": "adsorption energy", "adsorbate": "MgCp2", "adsorbate_name": "bis(cyclopentadienyl)magnesium", "adsorbate_formula": "C10H10Mg", "surface": "Ir(111), with a quarter layer of O in fcc hollows (2×2)", "series": ["Adsorption of the compounds MCp2 on Ir(111), with a quarter layer of O in fcc hollows (2×2), changing the central atom M", "Adsorption of MgCp2 on metals with adsorbed O, changing the metal, with its usual cover of O"], "definition": "The energy of the slab with one adsorbate, less those of the relaxed clean slab and the free adsorbate, so that a negative one means binding. It has no zero-point, thermal or spin–orbit term.", "method": "Plane-wave PAW DFT, with a dipole correction and Gaussian smearing of 0.2 eV, extrapolated to none. r²SCAN+rVV10 relaxed the slabs at a cutoff of 570 eV with a shifted 2×2 mesh, and their energies are single points with a shifted 3×3 mesh. rev-vdW-DF2 and vdW-DF2 each relaxed the lowest structure and its references again, with no search of its own (so a looser form may be lower in it) and with the slab scaled to its own lattice, at 510 eV (570 for vdW-DF2). The free adsorbate is in a box, at Γ with 0.01 eV of smearing, relaxed from a conformer that the learned potential OrbMol chose. The DFT code's cutoffs are the middle of a smooth edge, and its single points have its search for lower electronic states. The slab's runs have no spin.", "slab": "The slab was cut from the bulk crystal, with 4 atomic layers. The lowest 2 are held at the bulk's places. Its cell has 64 Ir and 4 O, and one adsorbate on one side, which is 0.98 per nm².", "search": "The learned potential PET-MAD with D3 and another learned potential proposed poses from 240 starts and 48 further moves. DFT took a few steps in 14 trials, and went on to relax 4. The search was for the whole molecule, and didn't look for its reactions, whose products may lie much lower. A further search with PET-MAD, from 80 more starts, let the molecule's ligands slip on its metal, and DFT's trials include its best whole poses. Starts were put in contact, so a barrier may lie between the gas and a structure here.", "known_errors": "This sort of face wasn't checked against measurements. On others r²SCAN+rVV10 mostly bound small adsorbates too strongly, with mean errors of 23% for atoms, radicals and CO on bare metals, 31% for other molecules there and 41% on bare conducting compounds. Against the RPA on its own structures, on Cu, Ru, Mo and TiN, r²SCAN+rVV10 bound molecules more strongly by 0.42 eV on average (44%, in 38 cases), and atoms and radicals by 0.45 eV (12%, in 17). rev-vdW-DF2 did so by 21% and 13%. In 70 random cases, two searches that were at least as thorough as this one differed by over 0.05 eV in five (by up to 1.2 eV, or about 50%), and in a sixth only one of them found a minimum with the molecule whole. So a lower structure is missed in a few per cent or more. In 25 cases, 1.3 to 2 times the area moved the energy by 0.02 eV on average (1%), and 0.19 at most. On ten metallic faces two more held layers moved CO's and O's energies by 0.06 eV on average (2%), and by 0.13 at most. ", "notes": ["A ligand has slipped or loosened, so that 6 of the molecule's 10 Mg–C bonds are still near a normal length."], "doubts": ["Some of these results are doubtful; see the notes after them."], "adsorption_energy_eV": {"r²SCAN+rVV10": -2.35, "rev-vdW-DF2": -2.03, "vdW-DF2": -1.35}, "agreement": "The 3 functionals agree on the sign. They span 1.00 eV, or 43% of r²SCAN+rVV10's value.", "in_r²SCAN+rVV10": {"geometry": {"about": "A bond here is a distance within 0.4 Å of the sum of two covalent radii, or 0.3 Å with H.", "binding": "Its Mg is bonded to 1 Ir and 1 O of the surface; 2 of its C are each bonded to 1 Ir of the surface. Within the adsorbate 3 Mg–C bonds opened.", "bonds_to_the_surface": {"adsorbate Mg (which had bonds to 10 C) to surface Ir (which had 1 O among its neighbours)": {"ang": [2.64], "bond_index_ICOBI": [0.11]}, "adsorbate Mg (which had bonds to 10 C) to surface O (which had bonds to 3 Ir)": {"ang": [1.99], "bond_index_ICOBI": [0.14]}, "adsorbate C (which had bonds to 2 C, 1 H and 1 Mg) to surface Ir": {"ang": [2.19, 2.3], "bond_index_ICOBI": [0.51, 0.4]}}, "height_of_its_lowest_C_over_the_outermost_O_ang": 1.01, "its_most_changed_bonds_free_and_adsorbed_ang": {"Mg–C": [[2.322, 3.512], [2.322, 3.325], [2.322, 3.019], [2.322, 2.586]], "C–C": [[1.418, 1.476], [1.418, 1.36], [1.418, 1.475], [1.418, 1.464]], "C–H": [[1.08, 1.1], [1.08, 1.096], [1.08, 1.083], [1.08, 1.079]]}, "largest_move_in_the_slab_but_for_H_ang": {"Ir": 0.17}, "shortest_distance_to_its_periodic_images_ang": 3.02}, "parts_of_the_energy_eV": {"straining_the_slab": 0.47, "straining_the_adsorbate": 3.44, "between_its_periodic_images_without_the_slab": -0.03, "joining_the_two_in_those_shapes": -6.23}, "rVV10's_term_within_the_whole_eV": -1.03, "bader_charges_e": {"net_on_the_adsorbate's_atoms": 0.89, "at_its_closest_bonds_before_and_after": {"surface Ir (which had 1 O among its neighbours)": [0.23, -0.09], "adsorbate Mg (which had bonds to 10 C)": [1.71, 1.71], "surface O (which had bonds to 3 Ir)": [-0.83, -1.06], "adsorbate C (which had bonds to 2 C, 1 H and 1 Mg)": [-0.2, -0.14]}}, "dipole_of_the_free_adsorbate_debye": 0.0, "work_function_clean_and_covered_eV": [5.76, 4.08], "d_band_centre_of_the_clean_site_from_the_fermi_level_eV": {"Ir": -2.52}, "structure": {"about": "In Å, from the slab's nearest atom, with z along the outward normal.", "cell_ang": [[10.844, 0.0, 0.0], [-5.422, 9.391, 0.0], [0.0, 0.0, 29.0]], "adsorbate": ["Mg -0.50 -1.46 1.24", "C 2.81 -1.58 0.97", "C 1.86 -2.40 1.75", "C 1.34 -1.62 2.76", "C 1.89 -0.28 2.66", "C 2.78 -0.26 1.63", "H 3.81 -2.04 1.00", "H 1.74 -3.47 1.63", "H 0.73 -1.98 3.58", "H 1.65 0.54 3.32", "H 3.40 0.57 1.35", "C -2.54 -2.62 1.95", "C -1.92 -2.10 3.06", "C -1.95 -0.65 2.96", "C -2.62 -0.30 1.81", "C -3.00 -1.52 1.09", "H -2.71 -3.66 1.73", "H -1.50 -2.67 3.88", "H -1.55 0.04 3.70", "H -2.84 0.70 1.47", "H -4.05 -1.59 0.80"], "nearest_atoms_of_the_slab": ["O 0.00 0.00 0.00", "O -2.73 -4.77 -0.06", "Ir 2.70 -1.60 -1.21", "O -5.42 -0.03 -0.07", "Ir -2.70 -1.60 -1.19", "O 2.72 -4.75 -0.05", "Ir -5.43 -1.67 -1.32", "Ir 0.01 -1.67 -1.34", "Ir 4.03 0.78 -1.32", "Ir 4.11 -3.94 -1.30", "Ir 1.32 -3.95 -1.30", "Ir -4.03 0.78 -1.30", "Ir -1.41 0.78 -1.32", "Ir -4.12 -3.94 -1.30", "Ir 1.41 0.79 -1.31", "Ir -1.31 -3.95 -1.28", "Ir -2.71 3.04 -1.29", "Ir 2.71 3.03 -1.29"]}}, "as_the_other_functionals_relaxed_it": {"rev-vdW-DF2": {"lattice_longer_by_percent": 0.6, "bond_from_its_Mg_to_Ir_ang": 2.65}, "vdW-DF2": {"lattice_longer_by_percent": 4.0, "binding": "Its Mg is bonded to 1 O of the surface; 1 of its C is bonded to 1 Ir of the surface. Within the adsorbate 3 Mg–C bonds opened.", "bond_from_its_Mg_to_O_ang": 2.0}}, "orbital_levels_from_the_vacuum_eV": {"about": "An empty level within 1.2 eV of the vacuum is left out.", "r²SCAN+rVV10": {"free_adsorbate": {"highest_filled": -5.53}}}, "notes_on_the_results": {"doubts": ["It counts as whole, but has 3 Mg–C bonds stretched by over 18%, and so has gone part of the way to a reaction."]}, "runs_below": "They are those on the slab with its adsorbate, and any that ran out of memory. The references' had like inputs, and are left out with their warnings. The first steps were stopped after six on purpose, which the DFT code can call a failure.", "run_times": ["relaxations with a learned potential, and not DFT (89 atoms): 29 s on one shared H100.", "search for poses with the learned potential PET-MAD-S 1.6.0 and D3, 2 runs (89 atoms): 1,216 to 1,317 s each on 16 vCPUs (AMD EPYC, Intel Xeon).", "r²SCAN+rVV10 first steps from several poses in the DFT code, 4 runs (89 atoms): 454 to 2,959 s each on 8 vCPUs (AMD EPYC, Intel Xeon).", "r²SCAN+rVV10 relaxation, 6 runs (89 atoms): 236 to 1,551 s each on 8 vCPUs (AMD EPYC, Intel Xeon).", "r²SCAN+rVV10 single point (89 atoms): 677 s on 8 vCPUs (AMD EPYC).", "rev-vdW-DF2 relaxation (89 atoms): 968 s on 8 vCPUs (Intel Xeon).", "rev-vdW-DF2 single point (89 atoms): 206 s on 8 vCPUs (Intel Xeon).", "vdW-DF2 relaxation (89 atoms): 1,253 s on 8 vCPUs (AMD EPYC).", "vdW-DF2 single point (89 atoms): 251 s on 16 vCPUs (Intel Xeon)."]}